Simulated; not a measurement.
{"formula": "Cr2FeN", "space_group": "Cmcm", "property": "Bader charges", "method": {"name": "r²SCAN, with Bader's analysis of the density", "program": "our DFT code", "known_error": "In our tests on over 100 crystals, our DFT code's and VASP's mean charges of an element differed by 0.01 e in the median, and by about 0.3 e at most, in perchlorates, where our DFT code's match a calculation with all the electrons."}, "notes": ["A Bader charge is not an oxidation state: in a salt it's usually smaller, and in an alloy it also counts how the atoms share the space.", "Our own script averages the atoms' charges, and gives any maximum of the density on a bond between two like atoms of a non-metal or metalloid to those atoms.", "Electrons between the atoms, as in an electride, count as an atom's unless the density has a maximum there.", "The remaining notes are on the crystal's structure and ground state.", "r²SCAN can give a metal moments that are too large, or that the real one lacks, and can choose the wrong order.", "r²SCAN puts the magnetic metals Cr, Fe and Co too low in energy beside many of their compounds, so this crystal's energy above the hull may be too high."], "values": {"mean_charges_e": {"Cr": 0.83, "Fe": -0.13, "N": -1.53}, "mean_basin_volumes_Å3": {"Cr": 10.3, "Fe": 13.8, "N": 8.8}}, "structure": {"cell": {"a": 2.702, "b": 4.791, "c": 13.349}, "sites": [["Cr", "8f", 0, 0.3392, 0.0912], ["Fe", "4c", 0, 0.9732, 0.25], ["N", "4a", 0, 0, 0]], "relaxed_in": "r²SCAN", "starting_structure": "a calculated one from the Open Quantum Materials Database"}, "ground_state": {"method": "r²SCAN", "program": "our DFT code", "energy_above_hull_meV_per_atom": 277, "magnetic_order": "antiferromagnetic"}, "notes_on_the_results": {"notes": ["The remaining notes are on the crystal's structure and ground state.", "The crystal's relaxation began in space group P6_3/mmc with 8 atoms in the primitive cell, and didn't keep that symmetry."]}, "run_times": {"this_property": ["Our DFT code, r²SCAN single point with Bader charges (16 atoms, 528 k-points, spin-polarised): 39 s on 16 vCPUs (Intel Xeon)."]}}